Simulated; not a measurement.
{"molecule": "Sn(OH)4", "what": "The cross section and rate for the ionisation of tetrahydroxotin by electrons, with its polarisability, in the gas", "formula": "H4O4Sn", "ligands": {"OH": "hydroxo"}, "about": "Each species is calculated as one molecule in vacuum, in its lowest form found. Molecules are chosen to fill series, and some have never been made.", "series": ["The ions of M(OH)4, in the gas", "The ions of Sn(OH)3X, in the gas", "The ions of SnX4, in the gas", "The ions of SnH₄₋ₙ(OH)ₙ, in the gas", "The ions of SnMe₄₋ₙ(OH)ₙ, in the gas", "The ions of SnF₄₋ₙ(OH)ₙ, in the gas", "The ions of SnCl₄₋ₙ(OH)ₙ, in the gas", "The ions of Sn(OH)ₙ, in the gas"], "method": {"structure": "The lowest form found of the neutral, a singlet, from starts that the learned potential OrbMol-v2 proposed. It was relaxed in ωB97X-D3(BJ), in PySCF.", "cross_section": "The binary-encounter-Bethe (BEB) model of Kim and Rudd (Phys. Rev. A 50, 3954), a formula with no fitted constant, on the binding and kinetic energies of Hartree–Fock orbitals from PySCF 2.15.1. Those are in def2-TZVP. The level with the largest share (96%) of the orbital that ωB97X-D3(BJ)'s ion lacks is moved to ωB97M-V's vertical ionisation energy, as is any that lies above that, and the others keep Hartree–Fock's energies, which are often too deep. The rates depend strongly on those levels, so they're rougher than the peak. It's the total over all the ions that a collision gives, but leaves out excitation followed by autoionisation. Orbitals of like energies are listed together. Atoms beyond Ne have that basis uncontracted, and SBKJC core potentials, after Huo and Kim (Chem. Phys. Lett. 319, 576). Ionisation from those cores is left out.", "on_G₀W₀'s_levels": "The same sum, on ωB97X-D3(BJ)'s orbitals in that basis, with their binding energies from PySCF's G₀W₀ (density-fitted, by analytic continuation), and with no level moved. Each estimates a band of the photoelectron spectrum, without spin–orbit coupling, though beyond about 20 eV a real band often breaks up into satellites. Levels that DFT puts deeper than 40 eV only keep DFT's energies, and are marked so. A level's make-up is Löwdin's, in the free atoms' orbitals.", "dipole_and_polarisability": "ωB97M-V without its VV10 term, in PySCF, with all electrons in x2c-TZVPPall and diffuse functions. The polarisability is the electronic part alone, from the dipole in small static fields."}, "checks_against_measurements": ["On 13 measured peak cross sections of main-group molecules (etchants, CO2 and halides of Si, Ga, Ge and Sn), BEB on Hartree–Fock's levels is off by a mean of 1.54 Å² (20.6%), and it misses the limits that were set beforehand (20% in values, 50% in their differences, and 85% of those with the right sign). Its mean signed error is -9.8%, and its largest is 3.71 Å². Its differences between related molecules are 38% off, and 10 of the 11 that are clearly not zero have the right sign. On those 13, BEB on G₀W₀'s levels is off by 22.7%, and misses the limits too. On 7 more (alcohols, oxides of nitrogen and C2H2), which are too few to judge, the two are off by 12.5% and 20.6%, or 16.1% and 19.5% with a rough value for SiMe4.", "The rates, and the cross sections away from the peak, aren't checked.", "On 240 measured photoelectron bands up to 20 eV, of 50 small closed-shell molecules with no metal (matched in order), G₀W₀ is off by a mean of 0.24 eV (1.6%) and at most 1.0 eV, which passes the limit of 3% that was set beforehand. On 58 measured first bands of closed shells, many with heavy atoms, G₀W₀ is off by a mean of 0.15 eV (1.3%) and at most 0.5 eV, which passes the limit of 3% that was set beforehand. Radicals' aren't checked.", "On 16 measured polarisabilities (of hydrides, halides, three metallocenes and OsO4), ωB97M-V is off by a mean of 0.31 Å³ (3.6%), which passes the limit of 6% that was set beforehand, as do its trends. It had no case like this one, so this counts as unchecked."], "vertical_ionisation_energy_eV": {"ωB97M-V": 11.7, "PBE0-D3(BJ)": 11.15, "r²SCAN-D4": 10.71, "B2GP-PLYP-D3(BJ)": 11.55, "CCSD(T)": 11.82}, "Hartree–Fock_orbitals_[binding_eV,kinetic_eV,electrons]": [[13.5, 60.3, 2, "moved to the ionisation energy"], [13.7, 60.6, 4], [14.0, 58.0, 2], [14.5, 56.2, 4], [14.9, 53.0, 2], [15.7, 56.9, 2], [18.3, 50.0, 6], [20.1, 40.3, 2], [35.7, 72.8, 6], [36.4, 68.3, 2], [559.6, 794.5, 8]], "BEB_cross_section_Å²": {"12 eV": 0.0176, "15 eV": 0.395, "20 eV": 2.14, "30 eV": 5.31, "50 eV": 8.38, "70 eV": 9.46, "100 eV": 9.72, "200 eV": 8.33, "500 eV": 5.19, "1000 eV": 3.22}, "its_peak": {"eV": 93, "Å²": 9.73}, "BEB_rate_coefficient_for_Maxwellian_electrons_m³_per_s": {"kT = 2 eV": {"value": 6.5e-17, "with_the_methods'_highest_and_lowest_ionisation_energies": [6.3e-17, 8.7e-17]}, "kT = 3 eV": {"value": 8.2e-16, "with_the_methods'_highest_and_lowest_ionisation_energies": [8e-16, 9.6e-16]}, "kT = 5 eV": {"value": 7.5e-15, "with_the_methods'_highest_and_lowest_ionisation_energies": [7.5e-15, 8.2e-15]}, "kT = 10 eV": {"value": 5.1e-14, "with_the_methods'_highest_and_lowest_ionisation_energies": [5e-14, 5.3e-14]}}, "on_G₀W₀'s_levels": {"G₀W₀_levels_[binding_eV,kinetic_eV,electrons,make-up]": [[12.1, 61.8, 6, "99% O 2p"], [12.4, 58.6, 2, "99% O 2p"], [13.1, 57.5, 4, "90% O 2p"], [13.4, 53.2, 2, "88% O 2p"], [14.2, 59.0, 2, "80% O 2p"], [17.0, 51.3, 6, "72% O 2p"], [18.8, 39.6, 2, "65% O 2p, 23% Sn 5s"], [30.7, 73.4, 6, "75% O 2s"], [31.3, 67.7, 2, "71% O 2s"], [523.1, 793.9, 8, "100% O 1s", "DFT's"]], "BEB_cross_section_Å²": {"15 eV": 0.932, "20 eV": 3.14, "30 eV": 6.63, "50 eV": 9.98, "70 eV": 11.0, "100 eV": 11.2, "200 eV": 9.45, "500 eV": 5.82, "1000 eV": 3.6}, "its_peak": {"eV": 88, "Å²": 11.2}, "BEB_rate_coefficient_for_Maxwellian_electrons_m³_per_s": {"kT = 2 eV": 1.2e-16, "kT = 3 eV": 1.3e-15, "kT = 5 eV": 1.1e-14, "kT = 10 eV": 6.5e-14}, "agreement": "Its first level, at 12.07 eV, is 3% above ωB97M-V's vertical ionisation energy without its spin–orbit shift. Its peak is 16% above that on Hartree–Fock's levels, and its rate at kT = 3 eV is 61% above theirs."}, "in_ωB97M-V": {"dipole_moment_D": 0.02, "mean_polarisability_Å³": 7.85}, "atoms_in_ωB97X-D3(BJ)_Å": "Sn 0.000 0.000 0.000; O -1.397 0.249 1.324; H -1.679 -0.578 1.727; O -0.586 -0.077 -1.848; H -0.499 0.766 -2.304; O 1.165 1.545 0.139; H 1.084 1.998 0.984; O 0.820 -1.717 0.383; H 1.082 -2.191 -0.413", "run_times": ["ωB97X-D3(BJ) relaxations of a neutral species, with its vibrations, and its single points in four functionals and with spin–orbit coupling, and its ions at that structure, its Hartree–Fock orbitals and its dipole in small fields, in PySCF (9 atoms): 548 s on 4 vCPUs (AMD EPYC).", "ωB97X-D3(BJ) single points of a neutral and its cation, with the neutral's Hartree–Fock orbitals and G0W0 levels, in PySCF (9 atoms): 53 s on 4 vCPUs (AMD EPYC)."]}